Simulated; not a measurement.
{"formula": "CsTlHg2Se4", "space_group": "I222", "property": "refractive index and optical absorption", "method": {"name": "r²SCAN+rVV10 by independent particles, moved to HSE06's gap, without excitons, local fields, phonons or spin–orbit coupling", "program": "dft", "known_error": "In our tests on 54 crystals with direct gaps over 1.2 eV, it missed the refractive index measured below the gap by 3% on average, while Abbe numbers were about a quarter too high, and absorption near the edge was often only half the measured."}, "notes": ["If p, d or f levels of Tl and Hg form a band edge, spin–orbit coupling mixes them, which can brighten a weak or forbidden transition, though not one that parity forbids, and can shrink the spread between polarisations.", "The onsets share the error of HSE06's gap. In our tests on 150 semiconductors to which it gave 1 to 4 eV, HSE06 missed the measured gap by 0.3 eV on average, and was up to about 1 eV too narrow in ionic ones.", "The remaining notes are on the crystal's structure and ground state.", "The gap in r²SCAN+rVV10 is typically 20 to 30% too narrow, by our tests."], "caution": "Some of these results are doubtful; see the notes after them.", "structure": {"cell": {"a": 6.952, "b": 8.431, "c": 9.127}, "sites": [["Cs", "2a", 0, 0, 0], ["Tl", "2c", 0, 0, 0.5], ["Hg", "4j", 0, 0.5, 0.1773], ["Se", "8k", 0.2218, 0.1822, 0.329]], "relaxed_in": "r²SCAN+rVV10", "starting_structure": "a calculated one from the Alexandria database"}, "values": {"refractive_index_at_long_wavelengths": 2.53, "electronic_permittivity": 6.41, "refractive_index_at_589_nm": 2.89, "refractive_index_at_589_nm_by_polarisation": {"along a": 3.16, "along b": 2.9, "along c": 2.57}, "birefringence_at_long_wavelengths": 0.447, "birefringence_at_589_nm": 0.589, "abbe_number": null, "onset_of_direct_absorption_at_1_per_μm_eV": 2.26, "onset_above_band_gap_eV": 0.22, "onset_of_direct_absorption_at_10_per_μm_eV": 2.79, "direct_absorption_at_589_nm_per_μm": 0.19, "efficiency_of_an_ideal_solar_cell_0.5_μm_thick_by_direct_absorption_percent": 16.1}, "ground_state": {"method": "r²SCAN+rVV10", "program": "dft", "energy_above_hull_meV_per_atom": 15, "magnetic_order": "none"}, "notes_on_the_results": {"notes": ["Every transition is moved up by 0.57 eV, which makes the least direct gap 2.08 eV, as in HSE06. The band gap in HSE06 is 2.04 eV, and without phonons nothing is absorbed between the two.", "The transition across r²SCAN+rVV10's least direct gap, at Γ, is weak: its Kane energy 2|p|²/m is 0.42 eV, as a mean over polarisations (1.3 along a, 0.00 along b and 0.00 along c). The first transition at that point whose mean Kane energy is 1 eV or more lies 0.31 eV higher.", "Some polarisation reaches 1 per μm at 2.16 eV, and at 2.38 eV all of them do, a spread of 0.22 eV. By axis, it is first reached at 2.16 eV along a, 2.38 eV along b and 2.23 eV along c.", "Up to 9 eV, the mean ε₂, smoothed by 0.1 eV, has peaks of 6.9 at 3.0 eV, 8.5 at 4.0 eV and 7.3 at 4.9 eV.", "Light of 589 nm lies above the direct gap, so the index there is the real part of a complex one, which we haven't tested and which can change fast with the wavelength. The mean index rises by 0.3961 from 656 to 486 nm, for an Abbe number of 4.8, which doesn't count, since the crystal absorbs at or near those wavelengths.", "Sunlight (AM1.5G) offers 13.6 mA/cm² above the band gap of 2.04 eV, of which a film 500 nm thick on a mirror, with no reflection at its front, absorbs 10.0. With only the radiative loss of a perfect absorber with that gap, a film's efficiency would be 16.1%.", "Spin–orbit coupling, which is left out, narrows the least direct gap by 0.05 eV, and may move the onsets by as much."]}, "run_times": {"this_property": ["HSE06 single point with band energies (8 atoms, 4×4×4 k-mesh, bands at 1 k-point): 12 s on 16 vCPUs (AMD EPYC).", "r²SCAN+rVV10 single point with independent-particle optics (8 atoms, 4×4×4 k-mesh, 110 bands, k·p interpolation between the k-points): 70 s on 4 vCPUs (Intel Xeon).", "r²SCAN+rVV10 single point with independent-particle optics (8 atoms, 4×4×4 k-mesh, 1 k-point for the optics, 17 empty bands): 53 s on 4 vCPUs (Intel Xeon).", "Together these used 11 vCPU-minutes."]}}